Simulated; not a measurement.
{"formula": "Ta6S", "space_group": "P-1", "property": "Raman spectrum", "method": {"name": "harmonic modes at Γ, from force constants by perturbation theory in r²SCAN", "program": "The DFT code, with our own scripts for the modes and their symmetries", "known_error": "In our tests on 8 metals, half of 23 measured Raman lines were met within 2.1%, but three were 13 to 15% off."}, "notes": ["Only a few kinds of bond are examined in naming a mode's motion, so it may also stretch others.", "The lines' areas aren't calculated.", "The k-points can move a metal's low modes far: in our tests a denser mesh raised one by half in one metal, and made a large imaginary one real in another.", "The values leave out spin–orbit coupling."], "caution": "Some of these results are doubtful; see the notes after them.", "structure": {"cell": {"a": 5.246, "b": 7.547, "c": 7.548, "alpha": 113.9, "beta": 98.35, "gamma": 109.03}, "sites": [["Ta", "1a", 0, 0, 0], ["Ta", "1d", 0.5, 0, 0], ["Ta", "2i", 0.0022, 0.3707, 0.2949], ["Ta", "2i", 0.1498, 0.721, 0.1501], ["Ta", "2i", 0.2283, 0.0641, 0.6911], ["Ta", "2i", 0.441, 0.2262, 0.4092], ["Ta", "2i", 0.4719, 0.4248, 0.1362], ["S", "2i", 0.0733, 0.3001, 0.585]], "relaxed_in": "r²SCAN", "starting_structure": "a measured one from the Crystallography Open Database"}, "values": {"lines_allowed_by_symmetry": 18, "strongest_line_cm-1": null, "strongest_line_percent_of_area": null, "strongest_line_efficiency_1e-9_per_cm_per_sr": null, "total_efficiency_1e-9_per_cm_per_sr": null, "lines": [{"frequency_cm-1": 77, "symmetry": "Ag", "kinetic_energy_and_motion": "Ta 98%"}, {"frequency_cm-1": 90, "symmetry": "Ag", "kinetic_energy_and_motion": "Ta 98%"}, {"frequency_cm-1": 101, "symmetry": "Ag", "kinetic_energy_and_motion": "Ta 98%"}, {"frequency_cm-1": 107, "symmetry": "Ag", "kinetic_energy_and_motion": "Ta 97%"}, {"frequency_cm-1": 114, "symmetry": "Ag", "kinetic_energy_and_motion": "Ta 95%"}, {"frequency_cm-1": 117, "symmetry": "Ag", "kinetic_energy_and_motion": "Ta 98%"}, {"frequency_cm-1": 126, "symmetry": "Ag", "kinetic_energy_and_motion": "Ta 98%"}, {"frequency_cm-1": 133, "symmetry": "Ag", "kinetic_energy_and_motion": "Ta 97%"}, {"frequency_cm-1": 141, "symmetry": "Ag", "kinetic_energy_and_motion": "Ta 95%"}, {"frequency_cm-1": 146, "symmetry": "Ag", "kinetic_energy_and_motion": "Ta 100%"}, {"frequency_cm-1": 153, "symmetry": "Ag", "kinetic_energy_and_motion": "Ta 100%"}, {"frequency_cm-1": 154, "symmetry": "Ag", "kinetic_energy_and_motion": "Ta 99%"}, {"frequency_cm-1": 156, "symmetry": "Ag", "kinetic_energy_and_motion": "Ta 99%"}, {"frequency_cm-1": 169, "symmetry": "Ag", "kinetic_energy_and_motion": "Ta 100%"}, {"frequency_cm-1": 181, "symmetry": "Ag", "kinetic_energy_and_motion": "Ta 99%"}, {"frequency_cm-1": 284, "symmetry": "Ag", "kinetic_energy_and_motion": "S 85%; stretches Ta–S"}, {"frequency_cm-1": 371, "symmetry": "Ag", "kinetic_energy_and_motion": "S 93%; stretches Ta–S"}, {"frequency_cm-1": 394, "symmetry": "Ag", "kinetic_energy_and_motion": "S 93%; stretches Ta–S"}], "optical_modes_by_where_symmetry_allows_them": {"Raman": "18Ag", "infrared": "21Au"}}, "ground_state": {"method": "r²SCAN", "program": "dft", "energy_above_hull_meV_per_atom": 0, "magnetic_order": "none"}, "notes_on_the_results": {"notes": ["In r²SCAN the crystal has no gap, so any laser would be in resonance.", "A separate calculation of its harmonic spectrum, by frozen waves, found no imaginary mode at its own wavevectors."]}, "run_times": {"this_property": ["r²SCAN DFPT Γ-point phonons with their ground state (14 atoms, 384 k-points): 84 min on 16 vCPUs (AMD EPYC)."]}}